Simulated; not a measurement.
{"formula": "Ca2Ag7", "space_group": "Cmcm", "property": "vacancy", "of": {"defect": "Ca vacancy", "charge": 0}, "method": {"name": "r²SCAN supercell, relaxed in a fixed cell", "program": "dft", "known_error": "In 25 pure metals the vacancy's energy was 0.3 eV from the measured one on average and up to 1.1 eV off; no alloy or metallic compound was checked, and of magnetic compounds only two oxides, whose O vacancies were 0.3 and 0.9 eV too high."}, "notes": ["It is in a supercell of 54 atoms that repeats every 9.5 Å.", "In the compound the chemical potential of Ca is at most its element's, and wherever it is lower, the vacancy costs less by as much."], "structure": {"cell": {"a": 9.471, "b": 5.522, "c": 14.081}, "sites": [["Ca", "8f", 0, 0.1779, 0.1143], ["Ag", "4c", 0, 0.671, 0.25], ["Ag", "8g", 0.249, 0.9212, 0.25], ["Ag", "16h", 0.165, 0.3301, 0.5764]], "relaxed_in": "r²SCAN", "starting_structure": "a calculated one from the Materials Project"}, "values": {"formation_energy_with_its_atom_put_in_its_element_eV": 2.24, "the_same_with_no_atom_moved_eV": 2.33, "element_as": "fcc Ca (space group Fm-3m)", "change_of_net_moment_muB": 0.0}, "ground_state": {"method": "r²SCAN", "program": "dft", "energy_above_hull_meV_per_atom": 0, "magnetic_order": "none"}, "notes_on_the_results": {"notes": ["Relaxing moves the nearest atoms: 14 Ag by between 0.20 Å inwards and 0.05 Å outwards; 1 Ca by 0.15 Å inwards.", "A learned potential (PET-OMat) gave DFT its first guess, and found no other low minimum by pushing the atoms around this vacancy."]}, "run_times": {"this_property": ["The learned potential PET-OMat, relaxations of a supercell with a vacancy (53 atoms, 1 defect position): 42 s on 16 vCPUs (AMD EPYC).", "r²SCAN relaxation in a fixed cell, 2 runs (18 k-points, 4 steps): 52 s (54 atoms) and 62 s (53 atoms) on 16 vCPUs (AMD EPYC).", "r²SCAN single point, 5 runs: from 30 s (18 atoms, 432 k-points) to 3.5 min (53 atoms, 144 k-points) on 16 vCPUs (AMD EPYC), summing to 7.7 min.", "r²SCAN single point (18 atoms, 54 k-points): 25 s on 4 vCPUs (AMD EPYC).", "Together these used 2.8 vCPU-hours.", "Its runs, timed or not, include those on the perfect crystal, but not any shared ones behind its element's energy."]}}